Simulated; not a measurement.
{"formula": "Ba3SnTe4", "space_group": "P4/mmm", "property": "effective masses", "method": {"name": "r²SCAN+rVV10 without spin–orbit coupling or phonons, as the bare bands' conductivity masses, averaged over each edge's carriers at 300 K", "program": "The DFT code and BoltzTraP2 26.3.1", "known_error": "In our tests against HSE06 with spin–orbit coupling, r²SCAN's mean masses were 8% off for the electrons of 12 semiconductors and 13% off for the holes of nine, which were mostly too light."}, "notes": ["A carrier's mass is the harmonic mean over directions.", "The distance to the next band is the least at one k-point, among the states within 0.1 eV of the edge.", "Spin–orbit coupling on its heavy atoms can change the masses markedly.", "The remaining notes are on the crystal's structure and ground state.", "Without spin–orbit coupling, a narrow gap in r²SCAN+rVV10 of a compound of Sb, Te, Hg or Tl can be too wide as well as too narrow.", "With spin–orbit coupling a gap in r²SCAN+rVV10 is usually too narrow, so it needn't be nearer the real one than the gap without."], "structure": {"cell": {"a": 4.863, "c": 13.746}, "sites": [["Ba", "1a", 0, 0, 0], ["Ba", "2h", 0.5, 0.5, 0.2551], ["Sn", "1b", 0, 0, 0.5], ["Te", "1c", 0.5, 0.5, 0], ["Te", "1d", 0.5, 0.5, 0.5], ["Te", "2g", 0, 0, 0.2601]], "relaxed_in": "r²SCAN+rVV10", "starting_structure": "a calculated one from the Alexandria database"}, "values": {"electron_mass_mₑ": 0.23, "electron_masses_by_direction_mₑ": {"in the ab plane": 0.15, "along c": 24}, "electron_density_of_states_mass_mₑ": 0.74, "effective_density_of_conduction_states_at_300_K_per_cm3": 1.6e+19, "conduction_bottom_at": "X", "distance_to_the_next_conduction_band_eV": 0.26, "hole_mass_mₑ": 0.24, "hole_masses_by_direction_mₑ": {"in the ab plane": 0.16, "along c": 46}, "hole_density_of_states_mass_mₑ": 0.85, "effective_density_of_valence_states_at_300_K_per_cm3": 2e+19, "valence_top_at": "R", "distance_to_the_next_valence_band_eV": 0.68}, "ground_state": {"method": "r²SCAN+rVV10", "program": "dft", "energy_above_hull_meV_per_atom": 59, "magnetic_order": "none"}, "run_times": {"this_property": ["r²SCAN+rVV10 single point with band energies (8 atoms, 32 k-points, bands at 26 k-points): 13 s on 4 vCPUs (AMD EPYC).", "r²SCAN+rVV10 single point with band energies, 5 runs (8 atoms, 32 k-points): from 12 s (bands at 96 k-points) to 19 s (bands at 320 k-points) on 16 vCPUs (AMD EPYC), summing to 78 s.", "BoltzTraP2, band interpolation and Boltzmann transport (8 atoms, 7 bands, 598 irreducible k-points): 9 s on 4 vCPUs (AMD EPYC).", "Together these used 22 vCPU-minutes."]}}